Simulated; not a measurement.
{"formula": "Ti6PtGa5", "space_group": "Immm", "property": "orbital make-up of the electronic states", "method": {"name": "r²SCAN, with Löwdin's projections of the states", "program": "our DFT code", "known_error": "In our tests on 61 crystals, our DFT code and VASP agreed within 0.05 eV on a centre and 1 point on a share nine times in ten, but another choice of orbitals often changes a share by 10 to 60% of itself, and typically moves a centre by 0.1 eV, or by 0.3 for an early metal's d and 0.7 for a metal's p."}, "notes": ["Our DFT code projects the states on free atoms' orbitals, made orthogonal by Löwdin's method, and our own script averages over energy, so counts and shares are approximate.", "A shell's centre is the mean energy of the middle 80% of its filled states, over all its element's atoms, and its marks are the means around their 10% and 90% points. Its count includes its share of the bonds, so a formally empty shell has one too.", "Energies are from the Fermi level, and states are counted down to −12 eV, or −17 for Ti 3d, Ga 4s and Ga 4p. A shell may have gaps between its marks, so its centre is a mean and needn't be a level. Weight in a distant band can pull a mark far out, and the centre too.", "Densities of states are of both spins, and are converged to about 5%, except beside narrow peaks and in dips. Those at the Fermi level are averaged over about 0.1 eV, so beside a steep edge they take in its tail.", "The rest of the states lies in shells that aren't named, such as most elements' outer s, or in no orbital, as between the atoms. Most metals' empty p shells aren't projected on, so their neighbours' counts and shares take in part of that weight.", "These states are calculated without spin–orbit coupling, which would split Pt 5d.", "The remaining notes are on the crystal's structure and ground state.", "r²SCAN can give a metal moments that are too large, or that the real one lacks, and can choose the wrong order."], "caution": "The crystal's structure or ground state is in some doubt; see the notes after the results.", "structure": {"cell": {"a": 3.933, "b": 7.92, "c": 11.942}, "sites": [["Ti", "4g", 0, 0.2544, 0], ["Ti", "8l", 0, 0.2461, 0.3326], ["Pt", "2b", 0, 0.5, 0.5], ["Ga", "2c", 0.5, 0.5, 0], ["Ga", "4i", 0, 0, 0.1597], ["Ga", "4j", 0.5, 0, 0.3317]], "relaxed_in": "r²SCAN", "starting_structure": "a calculated one from the Alexandria database"}, "values": {"filled_shells": {"Ti 3d": {"electrons_per_atom": 2.9, "centre_eV": -1.64, "lower_mark_eV": -4.8, "upper_mark_eV": -0.3}, "Pt 5d": {"electrons_per_atom": 8.8, "centre_eV": -4.01, "lower_mark_eV": -5.1, "upper_mark_eV": -2.1}, "Ga 4s": {"electrons_per_atom": 1.1, "centre_eV": -6.99, "lower_mark_eV": -9.4, "upper_mark_eV": -3.1}, "Ga 4p": {"electrons_per_atom": 2.5, "centre_eV": -3.21, "lower_mark_eV": -7.3, "upper_mark_eV": -1.0}}, "states_at_the_fermi_level_per_eV_per_atom": 0.61, "mean_states_per_eV_per_atom_in_ranges_from_the_fermi_level": {"−1.5 to 0 eV": 0.72, "−0.3 to 0 eV": 0.7, "0 to 0.3 eV": 0.54, "0 to 1.5 eV": 0.7}, "shares_at_the_fermi_level_percent": {"Ti 3d": 77, "Ga 4p": 11, "Pt 5d": 5, "Ga 4s": 1, "the rest": 5}, "states_at_the_fermi_level_per_eV_per_atom_of_its_element": {"Ti 3d": 0.94, "Pt 5d": 0.38, "Ga 4s": 0.02, "Ga 4p": 0.17}}, "ground_state": {"method": "r²SCAN", "program": "our DFT code", "energy_above_hull_meV_per_atom": 6, "magnetic_order": "antiferromagnetic"}, "notes_on_the_results": {"notes": ["Within 1.5 eV of the Fermi level the density of states, per eV and atom and averaged over about 0.1 eV, is highest (1.05) at the upper end of that range. Within 1.5 eV of the Fermi level it is lowest (0.52) at +0.10 eV.", "The remaining notes are on the crystal's structure and ground state.", "In its magnetic order, a distortion strains the crystal by up to 0.5%, which is averaged out in the structure that is given."]}, "run_times": {"this_property": ["Our DFT code, r²SCAN single point with density of states (24 atoms, 180 k-points, 900-point k-mesh for the density of states, spin-polarised): 15 min on 16 vCPUs (AMD EPYC)."]}}